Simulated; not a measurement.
{"formula": "CsNa2Si17", "space_group": "Fd-3m", "property": "Bader charges", "method": {"name": "r²SCAN, with Bader's analysis of the density", "program": "our DFT code", "known_error": "In our tests on over 100 crystals, our DFT code's and VASP's mean charges of an element differed by 0.01 e in the median, and by about 0.3 e at most, in perchlorates, where our DFT code's match a calculation with all the electrons."}, "notes": ["Sites are numbered by element in the order of the structure's list, and are given only where an element's atoms differ by 0.05 e or more.", "A Bader charge is not an oxidation state: in a salt it's usually smaller, and in an alloy it also counts how the atoms share the space.", "Our own script averages the atoms' charges, and gives any maximum of the density on a bond between two like atoms of a non-metal or metalloid to those atoms.", "Electrons between the atoms, as in an electride, count as an atom's unless the density has a maximum there."], "values": {"mean_charges_e": {"Cs": 0.75, "Na": 0.82, "Si": -0.14}, "charges_of_unlike_sites_e": {"Si1": -0.24, "Si2": -0.16, "Si3": -0.13}, "mean_basin_volumes_Å3": {"Cs": 34.8, "Na": 9.4, "Si": 20.6}}, "structure": {"origin_choice": 2, "cell": {"a": 14.773}, "sites": [["Cs", "8a", 0.125, 0.125, 0.125], ["Na", "16d", 0.5, 0.5, 0.5], ["Si", "8b", 0.375, 0.375, 0.375], ["Si", "32e", 0.2828, 0.2828, 0.2828], ["Si", "96g", 0.0677, 0.0677, 0.87]], "relaxed_in": "r²SCAN", "starting_structure": "a measured one from the Crystallography Open Database"}, "ground_state": {"method": "r²SCAN", "program": "our DFT code", "energy_above_hull_meV_per_atom": 0, "magnetic_order": "none"}, "notes_on_the_results": {"notes": ["The remaining notes are on the crystal's structure and ground state.", "The ground state's Fermi level lies about 0.9 eV above a gap of about 1.0 eV, with 6 electrons between them for every 40 atoms."]}, "run_times": {"this_property": ["Our DFT code, r²SCAN single point with Bader charges (40 atoms, 5×5×5 k-mesh): 24 s on 16 vCPUs (AMD EPYC)."]}}